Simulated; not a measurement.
{"material": "amorphous Hf₀.₅Zr₀.₅O₁.₄₅N₀.₃₆ on Si", "family": "amorphous insulators on silicon, germanium and other cubic channels", "design": {"channel": "Si", "host": "Zr", "guest": "Hf", "share": 0.5, "nitrogen": 0.2}, "what": "one periodic stack of amorphous Hf₀.₅Zr₀.₅O₁.₄₅N₀.₃₆ and Si(001), with two interfaces", "formula": "Hf20Zr20N18O69Si88", "method": "A stack is periodic, with two abrupt interfaces on Si(001), and has no native oxide, interlayer, hydrogen or fixed charge. The insulator has just enough extra anions to take the electrons of the faces' cut bonds. The insulator was melted and quenched between the faces by the learned potential PET-MAD, with every mass set to 25 u, under restraints that keep the channel whole, its back bonds free of anions, the anions apart and the film unpolarised. Then r²SCAN relaxed it for up to about eight steps at one k-point, with the channel's inner planes held, and lined up the two sides by the potentials at their atoms. The insulator's edges are medians over 6 cells of the glass alone, which PET-MAD quenched and r²SCAN relaxed. They are from PBE0 with 1/ε∞ of exact exchange, in one snapshot of PET-MAD's zero-point and 300 K vibrations. The channel's edges are HSE06's at r²SCAN's lattice, with the valence edge raised as spin–orbit coupling raises r²SCAN's. The code is our DFT code, but for the channel's lattice and spin–orbit shift and the glass's ε∞, which are VASP's.", "check_against_measurements": {"summary": "This method failed its check, against internal photoemission from one group on 12 channels and photoemission from seven groups on silicon. Between channels, a change in the insulator's conduction edge over the channel's valence edge was 0.68 eV off (root mean square), where 0.5 was allowed and predicting no change gives 0.70. A change of insulator was 0.69 eV off for electrons, against 0.64, and 0.87 for holes, against 0.92. Without silica, both were about twice as far off as predicting no change. Against internal photoemission, the conduction edges of insulators other than silica lay 0.5 eV too low on silicon, on average, and 0.5 eV too high on germanium. Barriers for holes were 0.7 eV too high on average, and Al₂O₃'s and HfO₂'s on silicon 0.9 to 2.3 eV too high. Nine of the alloy channels weren't compared, SiGe among them. The channel's gap, which the barrier for electrons subtracts, is unchecked, as are the density, the permittivity and the bonds.", "properties": {}}, "caveats": ["The potential feels no long-range field, and it sets where the ions near the interface end up, and so the interface's dipole. Melting eight pairs again in r²SCAN moved their mean barriers by up to 0.7 eV, and the standard errors leave that out.", "A stack has a gap if r²SCAN gives it over 0.3 eV at its one k-point. The others are averaged in, and the mean is unsound if they are the majority.", "By our own rule, a cell is partly crystallised if its cations' strongest Bragg peak is over half a perfect crystal's. Glassy ones have 0.15 to 0.4 of it, and some lie between.", "The hybrid's gaps of these glasses can miss those of real films by about 2 eV either way. Silica's is 9.9 eV against a measured 8.9 (Afanas'ev and Stesmans, 2000)."], "against_photoemission": "This very pair wasn't compared. In the check's Al₂Hf₂O₇ on Si, the insulator's conduction edge over the channel's valence edge is 0.76 eV below one group's measured value, and the barrier for holes is 1.77 eV above one group's measured value. In the check's HfO₂ on Si, the insulator's conduction edge over the channel's valence edge is 0.65 eV below the median of 3 series of measurements (whose values span 0.1 eV), and the barrier for holes is 1.12 eV above the median of 6 series of measurements (whose values span 0.6 eV). In the check's Hf₀.₇Si₀.₃O₂ on Si, the insulator's conduction edge over the channel's valence edge is 0.37 eV below the median of 2 series of measurements (whose values span 0.5 eV), and the barrier for holes is 1.20 eV above the median of 2 series of measurements (whose values span 0.6 eV). In the check's Hf₀.₉Si₀.₁O₂ on Si, the insulator's conduction edge over the channel's valence edge is 0.25 eV below one group's measured value, and the barrier for holes is 0.63 eV above one group's measured value. In the check's ZrO₂ on Si, the insulator's conduction edge over the channel's valence edge is 0.57 eV below the median of 3 series of measurements (whose values span 1.0 eV), and the barrier for holes is 0.30 eV above the median of 3 series of measurements (whose values span 0.6 eV). Nitrogen moves the valence edge, and this design may miss by another amount.", "this_stack": {"electron_barrier_ev": 0.86, "hole_barrier_ev": 2.336, "r2scan_gap_at_one_k_point_ev": 0.953}, "mean_of_all_stacks": {"electron_barrier_ev": 1.124, "hole_barrier_ev": 2.072, "percent_with_a_gap": 80.0}, "partly_crystallised": false, "strongest_bragg_peak_of_the_cations": 0.339, "mean_atom_of_the_channel_faces": {"bonds_to_insulator_anions": 2.0, "bonds_to_insulator_cations": 0.0, "bonds_along_the_face": 0.0, "share_with_under_four_bonds": 0.0}, "largest_force_left_ev_angstrom": 0.209, "quench_ps": 13.8, "structure_from_learned_potential": {"lattice_angstrom": [[10.88, 0.0, 0.0], [0.0, 10.88, 0.0], [0.0, 0.0, 29.421]], "sites_fractional": [["Si", 0.97, 0.9752, 0.4512], ["Si", 0.2778, 0.2636, 0.4644], ["Si", 0.0363, 0.5251, 0.4721], ["Si", 0.2285, 0.7494, 0.4665], ["Si", 0.5413, 0.0154, 0.4716], ["Si", 0.7387, 0.2336, 0.4689], ["Si", 0.4857, 0.4668, 0.4692], ["Si", 0.7592, 0.7563, 0.4593], ["Si", 0.1339, 0.3802, 0.4213], ["Si", 0.391, 0.1207, 0.4209], ["Si", 0.1232, 0.8677, 0.4121], ["Si", 0.3786, 0.6277, 0.4247], ["Si", 0.6265, 0.3686, 0.4197], ["Si", 0.8719, 0.1355, 0.4155], ["Si", 0.6238, 0.8769, 0.4161], ["Si", 0.8831, 0.6151, 0.4198], ["Si", 0.0059, 0.2573, 0.3719], ["Si", 0.2551, 0.0027, 0.372], ["Si", 0.9949, 0.7436, 0.3687], ["Si", 0.2552, 0.5052, 0.373], ["Si", 0.5023, 0.248, 0.3708], ["Si", 0.7496, 0.0023, 0.3697], ["Si", 0.4971, 0.7486, 0.3724], ["Si", 0.7508, 0.497, 0.3727], ["Si", 0.125, 0.125, 0.3236], ["Si", 0.375, 0.375, 0.3236], ["Si", 0.125, 0.625, 0.3236], ["Si", 0.375, 0.875, 0.3236], ["Si", 0.625, 0.125, 0.3236], ["Si", 0.875, 0.375, 0.3236], ["Si", 0.625, 0.625, 0.3236], ["Si", 0.875, 0.875, 0.3236], ["Si", 0.0, 0.0, 0.2773], ["Si", 0.25, 0.25, 0.2773], ["Si", 0.0, 0.5, 0.2773], ["Si", 0.25, 0.75, 0.2773], ["Si", 0.5, 0.0, 0.2773], ["Si", 0.75, 0.25, 0.2773], ["Si", 0.5, 0.5, 0.2773], ["Si", 0.75, 0.75, 0.2773], ["Si", 0.125, 0.375, 0.2311], ["Si", 0.375, 0.125, 0.2311], ["Si", 0.125, 0.875, 0.2311], ["Si", 0.375, 0.625, 0.2311], ["Si", 0.625, 0.375, 0.2311], ["Si", 0.875, 0.125, 0.2311], ["Si", 0.625, 0.875, 0.2311], ["Si", 0.875, 0.625, 0.2311], ["Si", 0.0, 0.25, 0.1849], ["Si", 0.25, 0.0, 0.1849], ["Si", 0.0, 0.75, 0.1849], ["Si", 0.25, 0.5, 0.1849], ["Si", 0.5, 0.25, 0.1849], ["Si", 0.75, 0.0, 0.1849], ["Si", 0.5, 0.75, 0.1849], ["Si", 0.75, 0.5, 0.1849], ["Si", 0.125, 0.125, 0.1387], ["Si", 0.375, 0.375, 0.1387], ["Si", 0.125, 0.625, 0.1387], ["Si", 0.375, 0.875, 0.1387], ["Si", 0.625, 0.125, 0.1387], ["Si", 0.875, 0.375, 0.1387], ["Si", 0.625, 0.625, 0.1387], ["Si", 0.875, 0.875, 0.1387], ["Si", 0.0007, 0.0045, 0.0921], ["Si", 0.2517, 0.2456, 0.0898], ["Si", 0.0059, 0.4955, 0.0921], ["Si", 0.2461, 0.7495, 0.0914], ["Si", 0.4965, 0.0088, 0.0921], ["Si", 0.7523, 0.244, 0.092], ["Si", 0.4936, 0.5071, 0.0925], ["Si", 0.7479, 0.7505, 0.0934], ["Si", 0.1238, 0.3657, 0.0427], ["Si", 0.3801, 0.1282, 0.0393], ["Si", 0.1261, 0.8824, 0.0463], ["Si", 0.3688, 0.6281, 0.0423], ["Si", 0.6232, 0.377, 0.0518], ["Si", 0.8746, 0.1184, 0.0422], ["Si", 0.6245, 0.8832, 0.0496], ["Si", 0.8784, 0.6249, 0.0499], ["Si", 0.9678, 0.2693, 0.995], ["Si", 0.2744, 0.9757, 0.9957], ["Si", 0.9733, 0.7736, 0.0051], ["Si", 0.2691, 0.471, 0.9969], ["Si", 0.5025, 0.2806, 0.9967], ["Si", 0.7655, 0.9696, 0.9975], ["Si", 0.481, 0.786, 0.0038], ["Si", 0.7595, 0.4875, 0.0075], ["Hf", 0.6622, 0.0846, 0.8899], ["Hf", 0.0973, 0.9756, 0.813], ["O", 0.1175, 0.2998, 0.7012], ["O", 0.0216, 0.0052, 0.6724], ["O", 0.8342, 0.5097, 0.6916], ["N", 0.7683, 0.2803, 0.6123], ["O", 0.9777, 0.3707, 0.7812], ["O", 0.3184, 0.0069, 0.754], ["O", 0.581, 0.2791, 0.948], ["O", 0.5585, 0.4833, 0.5189], ["Zr", 0.8983, 0.9707, 0.7217], ["Zr", 0.5836, 0.6404, 0.8338], ["O", 0.8266, 0.8073, 0.6087], ["Zr", 0.8732, 0.2227, 0.8064], ["N", 0.7725, 0.5434, 0.5996], ["O", 0.4785, 0.0925, 0.6876], ["Zr", 0.5157, 0.4619, 0.9166], ["N", 0.3872, 0.883, 0.9742], ["O", 0.2638, 0.0675, 0.836], ["O", 0.9323, 0.8911, 0.7868], ["O", 0.5986, 0.8652, 0.6804], ["Hf", 0.2011, 0.1381, 0.7226], ["N", 0.7418, 0.6743, 0.789], ["N", 0.9826, 0.2431, 0.938], ["O", 0.2358, 0.4898, 0.5821], ["O", 0.4351, 0.6485, 0.555], ["O", 0.9996, 0.7391, 0.548], ["Zr", 0.652, 0.7357, 0.726], ["O", 0.0145, 0.1489, 0.8406], ["O", 0.019, 0.2685, 0.6057], ["N", 0.2589, 0.8563, 0.5065], ["Hf", 0.4052, 0.1254, 0.6207], ["O", 0.4515, 0.7291, 0.7283], ["O", 0.6112, 0.5721, 0.7029], ["O", 0.0534, 0.0732, 0.7549], ["O", 0.7642, 0.9882, 0.8505], ["O", 0.936, 0.4521, 0.8827], ["Hf", 0.1208, 0.641, 0.5812], ["O", 0.1877, 0.0367, 0.9564], ["N", 0.7458, 0.244, 0.8632], ["O", 0.5862, 0.7942, 0.5907], ["Zr", 0.1635, 0.3841, 0.6393], ["O", 0.061, 0.9927, 0.5878], ["O", 0.4354, 0.6101, 0.8871], ["O", 0.1448, 0.6282, 0.4874], ["O", 0.2368, 0.7772, 0.5919], ["Zr", 0.4065, 0.8333, 0.5625], ["O", 0.2122, 0.18, 0.5031], ["O", 0.7904, 0.2931, 0.5188], ["Hf", 0.666, 0.1822, 0.5622], ["O", 0.8547, 0.3761, 0.9877], ["O", 0.7949, 0.1109, 0.7572], ["N", 0.6533, 0.4792, 0.8709], ["Zr", 0.6805, 0.4178, 0.6529], ["N", 0.8436, 0.8388, 0.9796], ["O", 0.1383, 0.6084, 0.8693], ["O", 0.2769, 0.2711, 0.764], ["N", 0.7353, 0.7323, 0.5156], ["Zr", 0.8535, 0.5142, 0.7585], ["Hf", 0.4368, 0.9812, 0.8094], ["Hf", 0.3149, 0.2495, 0.8335], ["O", 0.1969, 0.3984, 0.8283], ["O", 0.5296, 0.4804, 0.6182], ["Hf", 0.7989, 0.3781, 0.9124], ["O", 0.3201, 0.2981, 0.6232], ["O", 0.3718, 0.3714, 0.4902], ["O", 0.2462, 0.0811, 0.6616], ["Hf", 0.8881, 0.4002, 0.5746], ["O", 0.2151, 0.2568, 0.894], ["N", 0.5121, 0.1761, 0.7997], ["Zr", 0.9291, 0.1082, 0.6204], ["O", 0.0469, 0.94, 0.8794], ["O", 0.8041, 0.0318, 0.5754], ["O", 0.2023, 0.487, 0.9481], ["O", 0.6149, 0.3022, 0.7023], ["O", 0.9864, 0.4756, 0.521], ["N", 0.7081, 0.5281, 0.954], ["Zr", 0.6043, 0.142, 0.7356], ["Hf", 0.4174, 0.9082, 0.7029], ["O", 0.828, 0.7842, 0.7014], ["O", 0.4007, 0.3946, 0.9811], ["Zr", 0.8153, 0.8158, 0.8361], ["Hf", 0.1762, 0.0133, 0.5287], ["Zr", 0.2851, 0.6819, 0.8293], ["O", 0.0276, 0.581, 0.7452], ["O", 0.5748, 0.0544, 0.6016], ["Hf", 0.6846, 0.9219, 0.6257], ["O", 0.3064, 0.0293, 0.5755], ["N", 0.2708, 0.5814, 0.7699], ["Hf", 0.8858, 0.6563, 0.6453], ["O", 0.4977, 0.9359, 0.515], ["N", 0.25, 0.5131, 0.6867], ["Zr", 0.4184, 0.5478, 0.7278], ["O", 0.5106, 0.496, 0.789], ["O", 0.7077, 0.035, 0.9518], ["N", 0.4445, 0.7904, 0.8273], ["N", 0.0645, 0.7218, 0.6481], ["Zr", 0.0947, 0.1209, 0.9071], ["O", 0.0588, 0.7147, 0.9648], ["O", 0.2337, 0.837, 0.7005], ["O", 0.4987, 0.9962, 0.8794], ["Zr", 0.4123, 0.4296, 0.571], ["Hf", 0.6309, 0.633, 0.5604], ["Zr", 0.5986, 0.3455, 0.8213], ["Hf", 0.1535, 0.4236, 0.7589], ["Zr", 0.1167, 0.4272, 0.8915], ["O", 0.273, 0.7994, 0.8958], ["Hf", 0.1783, 0.9064, 0.637], ["O", 0.4466, 0.3405, 0.8693], ["O", 0.1706, 0.812, 0.8092], ["O", 0.8976, 0.7302, 0.8882], ["Zr", 0.0924, 0.7655, 0.9021], ["O", 0.5597, 0.9483, 0.7584], ["O", 0.7499, 0.3681, 0.7807], ["Hf", 0.7486, 0.711, 0.9349], ["O", 0.3849, 0.9049, 0.6358], ["O", 0.8648, 0.8705, 0.4665], ["N", 0.6568, 0.7675, 0.879], ["O", 0.7902, 0.0405, 0.6691], ["Hf", 0.4563, 0.8182, 0.9039], ["O", 0.5631, 0.7373, 0.959], ["O", 0.9971, 0.0031, 0.5056], ["N", 0.6427, 0.1244, 0.4923], ["Hf", 0.1581, 0.6691, 0.7075], ["O", 0.4968, 0.2554, 0.5722], ["O", 0.0108, 0.5077, 0.6165], ["Zr", 0.8754, 0.8602, 0.5414]]}, "structure_after_r2scan": {"lattice_angstrom": [[10.88, 0.0, 0.0], [0.0, 10.88, 0.0], [0.0, 0.0, 29.421]], "sites_fractional": [["Si", 0.9695, 0.9739, 0.4508], ["Si", 0.2736, 0.2613, 0.4617], ["Si", 0.0349, 0.5253, 0.4705], ["Si", 0.2277, 0.7493, 0.4656], ["Si", 0.5402, 0.0188, 0.4693], ["Si", 0.7387, 0.2358, 0.4671], ["Si", 0.4825, 0.4673, 0.4652], ["Si", 0.758, 0.7561, 0.4583], ["Si", 0.1308, 0.3799, 0.4202], ["Si", 0.3896, 0.1204, 0.4198], ["Si", 0.1232, 0.8679, 0.4117], ["Si", 0.3768, 0.6291, 0.4238], ["Si", 0.6261, 0.3689, 0.4179], ["Si", 0.8726, 0.1352, 0.4151], ["Si", 0.6224, 0.8765, 0.4158], ["Si", 0.8822, 0.6156, 0.4194], ["Si", 0.0051, 0.2562, 0.371], ["Si", 0.2543, 0.0023, 0.3712], ["Si", 0.9944, 0.744, 0.3683], ["Si", 0.2544, 0.5048, 0.3723], ["Si", 0.5017, 0.2475, 0.3698], ["Si", 0.7495, 0.0015, 0.3695], ["Si", 0.4971, 0.7484, 0.3715], ["Si", 0.7509, 0.4977, 0.3717], ["Si", 0.125, 0.125, 0.3236], ["Si", 0.375, 0.375, 0.3236], ["Si", 0.125, 0.625, 0.3236], ["Si", 0.375, 0.875, 0.3236], ["Si", 0.625, 0.125, 0.3236], ["Si", 0.875, 0.375, 0.3236], ["Si", 0.625, 0.625, 0.3236], ["Si", 0.875, 0.875, 0.3236], ["Si", 0.0, 0.0, 0.2773], ["Si", 0.25, 0.25, 0.2773], ["Si", 0.0, 0.5, 0.2773], ["Si", 0.25, 0.75, 0.2773], ["Si", 0.5, 0.0, 0.2773], ["Si", 0.75, 0.25, 0.2773], ["Si", 0.5, 0.5, 0.2773], ["Si", 0.75, 0.75, 0.2773], ["Si", 0.125, 0.375, 0.2311], ["Si", 0.375, 0.125, 0.2311], ["Si", 0.125, 0.875, 0.2311], ["Si", 0.375, 0.625, 0.2311], ["Si", 0.625, 0.375, 0.2311], ["Si", 0.875, 0.125, 0.2311], ["Si", 0.625, 0.875, 0.2311], ["Si", 0.875, 0.625, 0.2311], ["Si", 0.0, 0.25, 0.1849], ["Si", 0.25, 0.0, 0.1849], ["Si", 0.0, 0.75, 0.1849], ["Si", 0.25, 0.5, 0.1849], ["Si", 0.5, 0.25, 0.1849], ["Si", 0.75, 0.0, 0.1849], ["Si", 0.5, 0.75, 0.1849], ["Si", 0.75, 0.5, 0.1849], ["Si", 0.125, 0.125, 0.1387], ["Si", 0.375, 0.375, 0.1387], ["Si", 0.125, 0.625, 0.1387], ["Si", 0.375, 0.875, 0.1387], ["Si", 0.625, 0.125, 0.1387], ["Si", 0.875, 0.375, 0.1387], ["Si", 0.625, 0.625, 0.1387], ["Si", 0.875, 0.875, 0.1387], ["Si", 1.0, 0.0051, 0.0913], ["Si", 0.2508, 0.247, 0.0895], ["Si", 0.0044, 0.4967, 0.092], ["Si", 0.2446, 0.7501, 0.0908], ["Si", 0.496, 0.0085, 0.0918], ["Si", 0.7519, 0.2446, 0.0913], ["Si", 0.4937, 0.5055, 0.092], ["Si", 0.7466, 0.7511, 0.0936], ["Si", 0.1229, 0.3688, 0.0418], ["Si", 0.3789, 0.129, 0.0388], ["Si", 0.1218, 0.8804, 0.0447], ["Si", 0.3684, 0.6274, 0.0415], ["Si", 0.6211, 0.375, 0.0499], ["Si", 0.8742, 0.1205, 0.0402], ["Si", 0.6214, 0.8808, 0.049], ["Si", 0.8742, 0.6242, 0.0496], ["Si", 0.9663, 0.277, 0.9932], ["Si", 0.27, 0.9785, 0.9957], ["Si", 0.9673, 0.77, 0.0037], ["Si", 0.2708, 0.471, 0.9955], ["Si", 0.502, 0.2781, 0.9938], ["Si", 0.7613, 0.9679, 0.9974], ["Si", 0.4765, 0.7863, 0.0024], ["Si", 0.7548, 0.4894, 0.0059], ["Hf", 0.6435, 0.0997, 0.8945], ["Hf", 0.0829, 0.9831, 0.8141], ["O", 0.1061, 0.298, 0.6979], ["O", 0.0254, 0.0081, 0.6746], ["O", 0.7944, 0.5448, 0.6964], ["N", 0.7609, 0.282, 0.6086], ["O", 0.9676, 0.3668, 0.7795], ["O", 0.3027, 0.0059, 0.753], ["O", 0.5759, 0.2648, 0.9441], ["O", 0.5524, 0.4822, 0.5147], ["Zr", 0.89, 0.9735, 0.7208], ["Zr", 0.5648, 0.6552, 0.8281], ["O", 0.8265, 0.8072, 0.6073], ["Zr", 0.8611, 0.221, 0.806], ["N", 0.7727, 0.5439, 0.5993], ["O", 0.4738, 0.0917, 0.6884], ["Zr", 0.5034, 0.4779, 0.9147], ["N", 0.3814, 0.8843, 0.9737], ["O", 0.2486, 0.0761, 0.835], ["O", 0.916, 0.8986, 0.7867], ["O", 0.6029, 0.8623, 0.6843], ["Hf", 0.1851, 0.1352, 0.7205], ["N", 0.7296, 0.6737, 0.7847], ["N", 0.9887, 0.2595, 0.9359], ["O", 0.2368, 0.4858, 0.5793], ["O", 0.4386, 0.668, 0.5433], ["O", 0.9994, 0.7341, 0.5479], ["Zr", 0.6594, 0.7063, 0.7167], ["O", 0.0015, 0.1523, 0.8415], ["O", 0.0153, 0.2664, 0.6033], ["N", 0.2562, 0.8586, 0.5052], ["Hf", 0.4048, 0.1191, 0.6218], ["O", 0.4718, 0.7267, 0.7367], ["O", 0.5663, 0.5652, 0.6869], ["O", 0.0377, 0.0801, 0.756], ["O", 0.7465, 0.0023, 0.8529], ["O", 0.9277, 0.4571, 0.8782], ["Hf", 0.1259, 0.6408, 0.5801], ["O", 0.1856, 0.043, 0.9563], ["N", 0.7347, 0.2529, 0.8626], ["O", 0.5848, 0.7881, 0.5933], ["Zr", 0.1612, 0.3816, 0.637], ["O", 0.0612, 0.9877, 0.5882], ["O", 0.4198, 0.6169, 0.8822], ["O", 0.1438, 0.6279, 0.4857], ["O", 0.2441, 0.7755, 0.5914], ["Zr", 0.4104, 0.84, 0.5613], ["O", 0.2117, 0.18, 0.5022], ["O", 0.7898, 0.2933, 0.5169], ["Hf", 0.6674, 0.1738, 0.5604], ["O", 0.8494, 0.3791, 0.9851], ["O", 0.7804, 0.1141, 0.7555], ["N", 0.6431, 0.4921, 0.8694], ["Zr", 0.665, 0.4224, 0.6471], ["N", 0.8379, 0.8378, 0.9783], ["O", 0.1263, 0.6106, 0.8695], ["O", 0.2603, 0.2699, 0.7619], ["N", 0.7338, 0.732, 0.5148], ["Zr", 0.8454, 0.5146, 0.7619], ["Hf", 0.4209, 0.9912, 0.8102], ["Hf", 0.3079, 0.2588, 0.8312], ["O", 0.1867, 0.4049, 0.8263], ["O", 0.5286, 0.4797, 0.6043], ["Hf", 0.7924, 0.3881, 0.9099], ["O", 0.3178, 0.293, 0.6197], ["O", 0.3684, 0.3701, 0.4867], ["O", 0.2422, 0.0819, 0.6604], ["Hf", 0.8848, 0.399, 0.5727], ["O", 0.2117, 0.2626, 0.892], ["N", 0.4913, 0.1929, 0.8], ["Zr", 0.9326, 0.1036, 0.6191], ["O", 0.0366, 0.9483, 0.8805], ["O", 0.8039, 0.0284, 0.5738], ["O", 0.2075, 0.4893, 0.9459], ["O", 0.6029, 0.3049, 0.6968], ["O", 0.985, 0.4739, 0.5192], ["N", 0.7025, 0.5331, 0.9527], ["Zr", 0.5914, 0.1551, 0.7367], ["Hf", 0.4214, 0.9053, 0.7065], ["O", 0.8313, 0.7911, 0.6973], ["O", 0.4034, 0.3949, 0.9786], ["Zr", 0.796, 0.8321, 0.8356], ["Hf", 0.1757, 0.0133, 0.5283], ["Zr", 0.267, 0.6866, 0.8285], ["O", 0.0145, 0.5726, 0.7397], ["O", 0.5759, 0.0487, 0.6021], ["Hf", 0.6834, 0.9181, 0.6275], ["O", 0.3034, 0.0245, 0.5763], ["N", 0.2557, 0.5918, 0.7675], ["Hf", 0.8864, 0.659, 0.6427], ["O", 0.4972, 0.9443, 0.5141], ["N", 0.2405, 0.5075, 0.6861], ["Zr", 0.4114, 0.548, 0.7277], ["O", 0.5022, 0.4962, 0.7858], ["O", 0.6981, 0.0282, 0.9517], ["N", 0.4235, 0.8025, 0.8266], ["N", 0.0677, 0.723, 0.6456], ["Zr", 0.0942, 0.1264, 0.907], ["O", 0.0462, 0.7081, 0.962], ["O", 0.2444, 0.8245, 0.6994], ["O", 0.4863, 0.0042, 0.8799], ["Zr", 0.4054, 0.4054, 0.5646], ["Hf", 0.6209, 0.6309, 0.558], ["Zr", 0.5908, 0.3535, 0.8226], ["Hf", 0.1421, 0.4217, 0.7567], ["Zr", 0.1097, 0.4282, 0.8917], ["O", 0.2585, 0.8046, 0.8966], ["Hf", 0.1843, 0.9032, 0.637], ["O", 0.4349, 0.3559, 0.8687], ["O", 0.1442, 0.8132, 0.8123], ["O", 0.8824, 0.7416, 0.8851], ["Zr", 0.0783, 0.7696, 0.9007], ["O", 0.5441, 0.9707, 0.7606], ["O", 0.7366, 0.3653, 0.7779], ["Hf", 0.737, 0.7152, 0.9325], ["O", 0.3896, 0.9096, 0.6382], ["O", 0.8641, 0.8693, 0.4654], ["N", 0.6411, 0.7715, 0.8753], ["O", 0.7935, 0.0417, 0.6659], ["Hf", 0.4407, 0.8258, 0.9033], ["O", 0.5527, 0.7371, 0.9558], ["O", 0.9976, 0.0004, 0.5053], ["N", 0.6428, 0.1266, 0.4892], ["Hf", 0.1516, 0.6653, 0.706], ["O", 0.4924, 0.2398, 0.5689], ["O", 0.0107, 0.5076, 0.6157], ["Zr", 0.8749, 0.8565, 0.5404]]}, "definitions": "The barrier for holes is the channel's valence edge less the insulator's, and that for electrons is the insulator's conduction edge less the channel's. By our own rule, the glass's valence edge passes over one filled level for every 20 anions, which in oxides usually puts it 0.2 to 0.7 eV under the highest, and with nitrogen can put it further. Its conduction edge passes over up to as many empty levels that are spread over fewer than ten atoms.", "run_times": ["r²SCAN and HSE06 on the channel's crystal in our DFT code (8 atoms): 26 s on 16 vCPUs (Intel Xeon).", "melt, quench and vibrations of the glass with PET-MAD, 6 runs (101 atoms): 2,020 to 2,096 s each on 4 vCPUs (AMD EPYC).", "r²SCAN relaxation of the glass in our DFT code, 6 runs (101 atoms): 279 to 682 s each on 16 vCPUs (AMD EPYC, Intel Xeon).", "levels of the glass in our DFT code, once with HSE06 and twice with dielectric-dependent PBE0, 6 runs (101 atoms): 320 to 596 s each on 16 vCPUs (AMD EPYC, Intel Xeon).", "melt and quench of the insulator on the channel with PET-MAD, 10 runs (215 atoms): 489 to 1,120 s each on 16 vCPUs (AMD EPYC, Intel Xeon).", "r²SCAN relaxation of the stack in our DFT code, 10 runs (215 atoms): 120 to 419 s each on 16 vCPUs (AMD EPYC)."]}